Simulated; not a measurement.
{"formula": "ScSe", "space_group": "Fm-3m", "property": "dilute substitutional solute", "of": {"solute": "Mn"}, "method": {"name": "r²SCAN supercell, relaxed in a fixed cell and corrected for its strain", "program": "dft", "known_error": "In pure non-magnetic metals, plain r²SCAN missed 22 measured heats of solution by 0.13 eV on average and up to 0.5, 32 changes of volume by 0.6 Å³ and up to 3.8, with transition metals' the worst, and 18 bindings with a vacancy by 0.07 eV and up to 0.2, and all three heats at saturation were 0.3 to 0.7 eV too high; no compound was checked."}, "notes": ["One atom of Mn took the place of one of Se or Sc in a supercell of 54 atoms that repeats every 11.6 Å, and the atoms were relaxed in the fixed cell. Each of two unlike sites was calculated.", "The remaining notes are on the crystal's structure and ground state.", "A real form can lie above another if it is made at high pressure or temperature. DFT can also misrank two forms, as r²SCAN puts rutile above anatase, and hcp Co above bcc."], "caution": "The crystal's structure or ground state is in some doubt; see the notes after the results.", "structure": {"cell": {"a": 5.46}, "sites": [["Sc", "4a", 0, 0, 0], ["Se", "4b", 0.5, 0.5, 0.5]], "relaxed_in": "r²SCAN", "starting_structure": "a measured one from the Crystallography Open Database"}, "values": {"replaces": "Se", "heat_of_solution_from_its_element_eV": 0.43, "chemical_potential_of_the_replaced_atom_for_that_heat_from_its_element_eV": -3.57, "heat_of_solution_at_saturation_eV": 0.62, "change_of_volume_Å3_per_solute_atom": 7.4}, "ground_state": {"method": "r²SCAN", "program": "dft", "energy_above_hull_meV_per_atom": 33, "magnetic_order": "none"}, "notes_on_the_results": {"notes": ["Its heat of solution on Se is 0.43 eV, counted from antiferromagnetic δ-Mn (space group Im-3m, lower in r²SCAN than its usual form). That is for the growth of the host that favours the solute most, with a chemical potential, counted from the element at 0 K, of −3.57 eV for Se, in equilibrium with solid Sc₃Se₂ from Alexandria. The heat would be 1.60 eV on Sc, in the growth that favours each. So those differences needn't be site preferences. The Mn prefers the site of Se to that of Sc by 1.41 eV where the host is grown poorest in Se, and the site of Se to that of Sc by 0.94 eV where it is poorest in Sc. At saturation the heat on Se is 0.62 eV, with chemical potentials, counted from the elements at 0 K, of −0.19 eV for Mn and −3.57 eV for Se, in equilibrium with solid Sc₃Se₂ from Alexandria and solid ScMn₂ (structure by analogy). That heat depends on how stable solid Sc₃Se₂ and solid ScMn₂ really are, for which only a predicted structure was used. The higher the heat at saturation, the less dissolves.", "With the Mn on Se, relaxing moves the nearest atoms: 6 Sc by 0.33 Å inwards. The Mn stays on the site, and as nearest neighbours has 6 Sc at 2.40 Å. By the cell's stress and the host's bulk modulus, each atom of Mn would swell the crystal by 7.4 Å³, or 36% of a mean atom's volume. The Mn has next to no moment.", "On Sc the Mn would change the volume by −0.4 Å³, has a moment of 4.29 μB, and has 6 Se at 2.70 Å.", "No site between the atoms was calculated. Each cell was relaxed again after the Mn had been pushed 0.3 Å off its place, so that no symmetry could hold it. That gained no more than 0.02 eV. A lower form may still have been missed. Zero-point motion and the entropy of vibrations are left out.", "The remaining notes are on the crystal's structure and ground state.", "The crystal lies 33 meV per atom above another structure of this formula, one built by analogy with a form of ScTe, in space group P6_3/mmc."]}, "run_times": {"this_property": ["Choice of a supercell: 4 s on 16 vCPUs (AMD EPYC).", "r²SCAN single point (2 atoms, 15×15×15 k-mesh): 7 s on 4 vCPUs (AMD EPYC).", "r²SCAN single point, 2 runs (2 atoms, 15×15×15 k-mesh): 6 to 7 s each on 4 vCPUs (AMD EPYC).", "r²SCAN single point, 4 runs (54 atoms): from 22 s to 52 s (both of those: 16 k-points, spin-polarised) on 16 vCPUs (AMD EPYC), summing to 2.5 min.", "r²SCAN relaxation in a fixed cell, 8 runs (54 atoms, 16 k-points): from 13 s (4 steps) to 2.6 min (spin-polarised, 5 steps) on 16 vCPUs (AMD EPYC), summing to 6.4 min.", "Together these used 2.4 vCPU-hours.", "Its runs, timed or not, include those on the perfect crystal, but not any shared ones behind its elements' energies and its competing phases."]}}